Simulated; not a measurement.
{"material": "amorphous Al₀.₇Zr₀.₃O₁.₄₁N₀.₁₆ on GaN", "family": "amorphous insulators on GaN and silicon carbide", "design": {"channel": "GaN", "host": "Al", "guest": "Zr", "share": 0.3, "nitrogen": 0.1}, "what": "one periodic stack of amorphous Al₀.₇Zr₀.₃O₁.₄₁N₀.₁₆ and GaN(0001), with two interfaces", "formula": "Al32Ga120Zr14H18N128O73", "method": "Quenched from the melt with the learned potential PET-MAD, and partly relaxed in r²SCAN with the channel's inner planes held. The barriers use this stack's line-up, HSE06 edges for the channel, and dielectric-dependent PBE0 edges for the vibrating glass. The channel is two mirrored halves, whose backs are capped with hydrogen and face each other across a gap.", "check_against_measurements": {"summary": "Barriers for holes were compared with 18 photoemission values from three groups, mostly of simple oxides on GaN. A change of insulator within one group's values was 0.63 eV off, against 1.03 eV for predicting no change, but among the metal oxides alone it was hardly better than predicting no change. Barriers for electrons failed the same check (1.6 eV off, no better than no change), and oxynitrides, the interface's own dipole and the other properties are unchecked.", "properties": {"barrier for holes": {"bar": "missed, with an error in a change of 0.63 eV, where 0.5 was allowed and predicting no change gives 1.03", "least_change_taken_as_resolved": "0.65 eV"}}, "failed": {"barrier for electrons": "an error in a change of 1.63 eV, against a bar of 0.50 and 1.60 for predicting no change"}}, "known_limit": "Against 12 measured cases on GaN and SiC, ten of this method's conduction edges were within about 0.8 eV, as often high as low. MgO's was about 3 eV too low, and that of an oxide of Al and Ti 1.5 eV too high. So a change in the barrier for electrons between insulators was no better than predicting none.", "caveats": ["By our own rule, a cell is partly crystallised if its cations' strongest Bragg peak is over half a perfect crystal's. Glassy ones have 0.15 to 0.4 of it, and some lie between.", "The hybrid's gaps of these glasses can miss those of real films by about 2 eV either way. Silica's is 9.9 eV against a measured 8.9 (Afanas'ev and Stesmans, 2000), and MgO's barriers on GaN are 2.3 eV for holes and 0.1 for electrons, against a measured 1.2 and 2.8 (Supardan and colleagues, 2019)."], "against_photoemission": "This very pair wasn't compared. In the check's Al₂O₃ on GaN, the insulator's conduction edge over the channel's valence edge is 0.13 eV above the median of 3 series of measurements (whose values span 0.8 eV), and the barrier for holes is within 0.1 eV of the median of 2 series of measurements (whose values span 0.8 eV). Nitrogen moves the valence edge, and this design may miss by another amount.", "quench_ps": 13.8, "partly_crystallised": false, "strongest_bragg_peak_of_the_cations": 0.265, "barriers_ev": {"electrons": 1.673, "holes": 1.19}, "r2scan_gap_at_one_k_point_ev": 0.081, "largest_force_left_ev_angstrom": 0.054, "structure_from_learned_potential": {"lattice_angstrom": [[9.567, 5.524, 0.0], [-9.567, 5.524, 0.0], [0.0, 0.0, 45.131]], "sites_fractional": [["Ga", 0.9993, 0.5013, 0.6231], ["Ga", 0.1669, 0.8372, 0.6209], ["Ga", 0.9982, 0.9978, 0.6183], ["Ga", 0.1648, 0.3331, 0.6212], ["Ga", 0.3331, 0.6699, 0.6204], ["Ga", 0.3293, 0.165, 0.622], ["Ga", 0.4988, 0.5045, 0.6223], ["Ga", 0.6639, 0.8334, 0.6189], ["Ga", 0.4984, 0.0039, 0.6226], ["Ga", 0.6617, 0.3383, 0.6232], ["Ga", 0.8338, 0.6712, 0.6188], ["Ga", 0.8332, 0.1688, 0.6198], ["N", 0.1648, 0.6676, 0.6081], ["N", 0.3339, 0.0018, 0.6072], ["N", 0.165, 0.1668, 0.607], ["N", 0.3318, 0.5013, 0.6083], ["N", 0.4988, 0.8378, 0.6074], ["N", 0.4948, 0.3353, 0.6086], ["N", 0.6626, 0.6665, 0.6061], ["N", 0.8312, 0.0, 0.6065], ["N", 0.6657, 0.1723, 0.6086], ["N", 0.832, 0.5001, 0.6086], ["N", 0.0014, 0.834, 0.6058], ["N", 0.0001, 0.3368, 0.6076], ["Ga", 0.1659, 0.6665, 0.5642], ["Ga", 0.3337, 0.0003, 0.564], ["Ga", 0.1673, 0.1671, 0.5638], ["Ga", 0.3335, 0.4999, 0.5642], ["Ga", 0.4996, 0.8344, 0.5638], ["Ga", 0.4994, 0.3336, 0.5646], ["Ga", 0.6655, 0.6661, 0.5632], ["Ga", 0.8331, 0.0, 0.5632], ["Ga", 0.666, 0.1675, 0.5645], ["Ga", 0.8332, 0.4991, 0.5645], ["Ga", 0.0006, 0.8333, 0.563], ["Ga", 0.0004, 0.3344, 0.5641], ["N", 0.0, 0.5, 0.55], ["N", 0.1667, 0.8333, 0.55], ["N", 0.0, 0.0, 0.55], ["N", 0.1667, 0.3333, 0.55], ["N", 0.3333, 0.6667, 0.55], ["N", 0.3333, 0.1667, 0.55], ["N", 0.5, 0.5, 0.55], ["N", 0.6667, 0.8333, 0.55], ["N", 0.5, 0.0, 0.55], ["N", 0.6667, 0.3333, 0.55], ["N", 0.8333, 0.6667, 0.55], ["N", 0.8333, 0.1667, 0.55], ["Ga", 0.0, 0.5, 0.5066], ["Ga", 0.1667, 0.8333, 0.5066], ["Ga", 0.0, 0.0, 0.5066], ["Ga", 0.1667, 0.3333, 0.5066], ["Ga", 0.3333, 0.6667, 0.5066], ["Ga", 0.3333, 0.1667, 0.5066], ["Ga", 0.5, 0.5, 0.5066], ["Ga", 0.6667, 0.8333, 0.5066], ["Ga", 0.5, 0.0, 0.5066], ["Ga", 0.6667, 0.3333, 0.5066], ["Ga", 0.8333, 0.6667, 0.5066], ["Ga", 0.8333, 0.1667, 0.5066], ["N", 0.1667, 0.6667, 0.4924], ["N", 0.3333, 1.0, 0.4924], ["N", 0.1667, 0.1667, 0.4924], ["N", 0.3333, 0.5, 0.4924], ["N", 0.5, 0.8333, 0.4924], ["N", 0.5, 0.3333, 0.4924], ["N", 0.6667, 0.6667, 0.4924], ["N", 0.8333, 1.0, 0.4924], ["N", 0.6667, 0.1667, 0.4924], ["N", 0.8333, 0.5, 0.4924], ["N", 0.0, 0.8333, 0.4924], ["N", 1.0, 0.3333, 0.4924], ["Ga", 0.1667, 0.6667, 0.449], ["Ga", 0.3333, 1.0, 0.449], ["Ga", 0.1667, 0.1667, 0.449], ["Ga", 0.3333, 0.5, 0.449], ["Ga", 0.5, 0.8333, 0.449], ["Ga", 0.5, 0.3333, 0.449], ["Ga", 0.6667, 0.6667, 0.449], ["Ga", 0.8333, 1.0, 0.449], ["Ga", 0.6667, 0.1667, 0.449], ["Ga", 0.8333, 0.5, 0.449], ["Ga", 0.0, 0.8333, 0.449], ["Ga", 1.0, 0.3333, 0.449], ["N", 0.0, 0.5, 0.4349], ["N", 0.1667, 0.8333, 0.4349], ["N", 0.0, 0.0, 0.4349], ["N", 0.1667, 0.3333, 0.4349], ["N", 0.3333, 0.6667, 0.4349], ["N", 0.3333, 0.1667, 0.4349], ["N", 0.5, 0.5, 0.4349], ["N", 0.6667, 0.8333, 0.4349], ["N", 0.5, 0.0, 0.4349], ["N", 0.6667, 0.3333, 0.4349], ["N", 0.8333, 0.6667, 0.4349], ["N", 0.8333, 0.1667, 0.4349], ["Ga", 0.0, 0.5, 0.3915], ["Ga", 0.1667, 0.8333, 0.3915], ["Ga", 0.0, 0.0, 0.3915], ["Ga", 0.1667, 0.3333, 0.3915], ["Ga", 0.3333, 0.6667, 0.3915], ["Ga", 0.3333, 0.1667, 0.3915], ["Ga", 0.5, 0.5, 0.3915], ["Ga", 0.6667, 0.8333, 0.3915], ["Ga", 0.5, 0.0, 0.3915], ["Ga", 0.6667, 0.3333, 0.3915], ["Ga", 0.8333, 0.6667, 0.3915], ["Ga", 0.8333, 0.1667, 0.3915], ["N", 0.1667, 0.6667, 0.3773], ["N", 0.3333, 1.0, 0.3773], ["N", 0.1667, 0.1667, 0.3773], ["N", 0.3333, 0.5, 0.3773], ["N", 0.5, 0.8333, 0.3773], ["N", 0.5, 0.3333, 0.3773], ["N", 0.6667, 0.6667, 0.3773], ["N", 0.8333, 1.0, 0.3773], ["N", 0.6667, 0.1667, 0.3773], ["N", 0.8333, 0.5, 0.3773], ["N", 0.0, 0.8333, 0.3773], ["N", 1.0, 0.3333, 0.3773], ["H", 0.3333, 1.0, 0.3547], ["H", 0.1667, 0.1667, 0.3547], ["H", 0.3333, 0.5, 0.3547], ["H", 0.5, 0.8333, 0.3547], ["H", 0.6667, 0.6667, 0.3547], ["H", 0.6667, 0.1667, 0.3547], ["H", 0.8333, 0.5, 0.3547], ["H", 0.0, 0.8333, 0.3547], ["H", 1.0, 0.3333, 0.3547], ["Ga", 0.0135, 0.5034, 0.0017], ["Ga", 0.1664, 0.8352, 0.0019], ["Ga", 0.0015, 0.006, 0.0005], ["Ga", 0.1693, 0.3375, 0.9987], ["Ga", 0.3351, 0.6754, 0.9994], ["Ga", 0.3311, 0.1624, 0.0034], ["Ga", 0.502, 0.5029, 0.0015], ["Ga", 0.6734, 0.8424, 0.9987], ["Ga", 0.5068, 0.0063, 0.999], ["Ga", 0.6697, 0.3358, 0.0027], ["Ga", 0.8343, 0.6665, 0.0038], ["Ga", 0.8383, 0.1791, 0.9986], ["N", 0.172, 0.674, 0.0154], ["N", 0.3378, 0.9989, 0.014], ["N", 0.1678, 0.1706, 0.0149], ["N", 0.336, 0.5067, 0.0125], ["N", 0.506, 0.8394, 0.0131], ["N", 0.5001, 0.3345, 0.0148], ["N", 0.6675, 0.6717, 0.0134], ["N", 0.8358, 0.0089, 0.0128], ["N", 0.6686, 0.1694, 0.0144], ["N", 0.8406, 0.5007, 0.0147], ["N", 0.9994, 0.8371, 0.0149], ["N", 0.0055, 0.3336, 0.015], ["Ga", 0.1676, 0.6675, 0.0584], ["Ga", 0.3345, 0.9994, 0.058], ["Ga", 0.166, 0.1675, 0.058], ["Ga", 0.3328, 0.5007, 0.0572], ["Ga", 0.5008, 0.8342, 0.0571], ["Ga", 0.4999, 0.3335, 0.0584], ["Ga", 0.6663, 0.668, 0.0579], ["Ga", 0.8336, 0.0015, 0.0571], ["Ga", 0.667, 0.1662, 0.0579], ["Ga", 0.8349, 0.4997, 0.0583], ["Ga", 0.0004, 0.8346, 0.0583], ["Ga", 0.0005, 0.3323, 0.0579], ["N", 0.0, 0.5, 0.0717], ["N", 0.1667, 0.8333, 0.0717], ["N", 0.0, 0.0, 0.0717], ["N", 0.1667, 0.3333, 0.0717], ["N", 0.3333, 0.6667, 0.0717], ["N", 0.3333, 0.1667, 0.0717], ["N", 0.5, 0.5, 0.0717], ["N", 0.6667, 0.8333, 0.0717], ["N", 0.5, 0.0, 0.0717], ["N", 0.6667, 0.3333, 0.0717], ["N", 0.8333, 0.6667, 0.0717], ["N", 0.8333, 0.1667, 0.0717], ["Ga", 0.0, 0.5, 0.1151], ["Ga", 0.1667, 0.8333, 0.1151], ["Ga", 0.0, 0.0, 0.1151], ["Ga", 0.1667, 0.3333, 0.1151], ["Ga", 0.3333, 0.6667, 0.1151], ["Ga", 0.3333, 0.1667, 0.1151], ["Ga", 0.5, 0.5, 0.1151], ["Ga", 0.6667, 0.8333, 0.1151], ["Ga", 0.5, 0.0, 0.1151], ["Ga", 0.6667, 0.3333, 0.1151], ["Ga", 0.8333, 0.6667, 0.1151], ["Ga", 0.8333, 0.1667, 0.1151], ["N", 0.1667, 0.6667, 0.1293], ["N", 0.3333, 1.0, 0.1293], ["N", 0.1667, 0.1667, 0.1293], ["N", 0.3333, 0.5, 0.1293], ["N", 0.5, 0.8333, 0.1293], ["N", 0.5, 0.3333, 0.1293], ["N", 0.6667, 0.6667, 0.1293], ["N", 0.8333, 1.0, 0.1293], ["N", 0.6667, 0.1667, 0.1293], ["N", 0.8333, 0.5, 0.1293], ["N", 0.0, 0.8333, 0.1293], ["N", 1.0, 0.3333, 0.1293], ["Ga", 0.1667, 0.6667, 0.1726], ["Ga", 0.3333, 1.0, 0.1726], ["Ga", 0.1667, 0.1667, 0.1726], ["Ga", 0.3333, 0.5, 0.1726], ["Ga", 0.5, 0.8333, 0.1726], ["Ga", 0.5, 0.3333, 0.1726], ["Ga", 0.6667, 0.6667, 0.1726], ["Ga", 0.8333, 1.0, 0.1726], ["Ga", 0.6667, 0.1667, 0.1726], ["Ga", 0.8333, 0.5, 0.1726], ["Ga", 0.0, 0.8333, 0.1726], ["Ga", 1.0, 0.3333, 0.1726], ["N", 0.0, 0.5, 0.1868], ["N", 0.1667, 0.8333, 0.1868], ["N", 0.0, 0.0, 0.1868], ["N", 0.1667, 0.3333, 0.1868], ["N", 0.3333, 0.6667, 0.1868], ["N", 0.3333, 0.1667, 0.1868], ["N", 0.5, 0.5, 0.1868], ["N", 0.6667, 0.8333, 0.1868], ["N", 0.5, 0.0, 0.1868], ["N", 0.6667, 0.3333, 0.1868], ["N", 0.8333, 0.6667, 0.1868], ["N", 0.8333, 0.1667, 0.1868], ["Ga", 0.0, 0.5, 0.2302], ["Ga", 0.1667, 0.8333, 0.2302], ["Ga", 0.0, 0.0, 0.2302], ["Ga", 0.1667, 0.3333, 0.2302], ["Ga", 0.3333, 0.6667, 0.2302], ["Ga", 0.3333, 0.1667, 0.2302], ["Ga", 0.5, 0.5, 0.2302], ["Ga", 0.6667, 0.8333, 0.2302], ["Ga", 0.5, 0.0, 0.2302], ["Ga", 0.6667, 0.3333, 0.2302], ["Ga", 0.8333, 0.6667, 0.2302], ["Ga", 0.8333, 0.1667, 0.2302], ["N", 0.1667, 0.6667, 0.2444], ["N", 0.3333, 1.0, 0.2444], ["N", 0.1667, 0.1667, 0.2444], ["N", 0.3333, 0.5, 0.2444], ["N", 0.5, 0.8333, 0.2444], ["N", 0.5, 0.3333, 0.2444], ["N", 0.6667, 0.6667, 0.2444], ["N", 0.8333, 1.0, 0.2444], ["N", 0.6667, 0.1667, 0.2444], ["N", 0.8333, 0.5, 0.2444], ["N", 0.0, 0.8333, 0.2444], ["N", 1.0, 0.3333, 0.2444], ["H", 0.3333, 1.0, 0.267], ["H", 0.1667, 0.1667, 0.267], ["H", 0.3333, 0.5, 0.267], ["H", 0.5, 0.8333, 0.267], ["H", 0.6667, 0.6667, 0.267], ["H", 0.6667, 0.1667, 0.267], ["H", 0.8333, 0.5, 0.267], ["H", 0.0, 0.8333, 0.267], ["H", 1.0, 0.3333, 0.267], ["Zr", 0.432, 0.6831, 0.8079], ["N", 0.6872, 0.1909, 0.7054], ["O", 0.8443, 0.9339, 0.848], ["N", 0.2601, 0.7336, 0.8221], ["O", 0.1364, 0.8374, 0.9606], ["N", 0.6955, 0.7604, 0.8987], ["Zr", 0.8696, 0.3705, 0.7], ["Al", 0.1764, 0.8439, 0.7264], ["O", 0.2086, 0.3329, 0.9582], ["Al", 0.1941, 0.0691, 0.8291], ["Al", 0.1776, 0.6829, 0.676], ["O", 0.5308, 0.2077, 0.7471], ["O", 0.4781, 0.9721, 0.8587], ["Zr", 0.8621, 0.0401, 0.8109], ["O", 0.5179, 0.2259, 0.9068], ["N", 0.3419, 0.2959, 0.795], ["O", 0.1945, 0.9348, 0.8517], ["Al", 0.6856, 0.3307, 0.7649], ["Al", 0.8722, 0.7968, 0.8345], ["O", 0.5448, 0.026, 0.9555], ["Al", 0.152, 0.9947, 0.9433], ["O", 0.5178, 0.0253, 0.664], ["Al", 0.9788, 0.7139, 0.9424], ["Al", 0.9478, 0.3784, 0.7752], ["Al", 0.0983, 0.8507, 0.8849], ["Zr", 0.4954, 0.3512, 0.8286], ["O", 0.2214, 0.012, 0.9072], ["Zr", 0.0188, 0.1376, 0.7405], ["O", 0.8544, 0.3913, 0.7453], ["O", 0.7974, 0.1559, 0.8452], ["O", 0.3359, 0.6806, 0.6624], ["Al", 0.8605, 0.6905, 0.7222], ["N", 0.344, 0.1599, 0.8008], ["O", 0.3065, 0.1432, 0.9617], ["O", 0.8358, 0.2335, 0.9591], ["Al", 0.4561, 0.6967, 0.7407], ["O", 0.3863, 0.5666, 0.7121], ["Al", 0.171, 0.3283, 0.9185], ["O", 0.6572, 0.8301, 0.6615], ["O", 0.721, 0.6824, 0.8162], ["O", 0.2964, 0.0144, 0.7125], ["O", 0.4918, 0.7234, 0.8515], ["O", 0.9884, 0.9803, 0.6602], ["O", 0.512, 0.4815, 0.8602], ["O", 0.1342, 0.0498, 0.757], ["O", 0.439, 0.3181, 0.7104], ["O", 0.3376, 0.2039, 0.8551], ["Zr", 0.671, 0.0144, 0.6896], ["Al", 0.2024, 0.721, 0.7829], ["Al", 0.6691, 0.196, 0.9402], ["O", 0.9793, 0.4186, 0.8457], ["Zr", 0.904, 0.2294, 0.8855], ["O", 0.0164, 0.2637, 0.7803], ["Zr", 0.8457, 0.9414, 0.9232], ["O", 0.1408, 0.821, 0.765], ["Al", 0.995, 0.1549, 0.6788], ["O", 0.8038, 0.5249, 0.7061], ["O", 0.7108, 0.5124, 0.9073], ["O", 0.0618, 0.5432, 0.7889], ["O", 0.3548, 0.7295, 0.9593], ["O", 0.0623, 0.4022, 0.9103], ["O", 0.7821, 0.298, 0.7949], ["O", 0.3536, 0.726, 0.767], ["O", 0.1666, 0.835, 0.6624], ["Al", 0.8032, 0.3148, 0.8332], ["O", 0.0899, 0.1592, 0.8252], ["O", 0.6782, 0.8681, 0.9563], ["Al", 0.6724, 0.3484, 0.8895], ["O", 0.311, 0.291, 0.9117], ["O", 0.1264, 0.1332, 0.7012], ["O", 0.6392, 0.4439, 0.7833], ["O", 0.674, 0.3432, 0.8498], ["Al", 0.1843, 0.3124, 0.8032], ["O", 0.1823, 0.7003, 0.7139], ["Zr", 0.4953, 0.1765, 0.6938], ["O", 0.0055, 0.0046, 0.959], ["Zr", 0.4954, 0.6183, 0.8868], ["O", 0.9243, 0.7252, 0.8631], ["N", 0.2655, 0.4898, 0.8163], ["O", 0.6401, 0.3637, 0.6646], ["Zr", 0.2915, 0.3609, 0.6992], ["N", 0.789, 0.3004, 0.9085], ["O", 0.9938, 0.2781, 0.7107], ["Al", 0.5187, 0.8587, 0.9424], ["O", 0.6629, 0.3362, 0.9605], ["O", 0.0757, 0.5015, 0.9639], ["O", 0.4536, 0.7858, 0.9077], ["O", 0.0173, 0.1558, 0.9076], ["O", 0.2307, 0.3109, 0.7422], ["O", 0.7195, 0.6996, 0.7055], ["Al", 0.1335, 0.5397, 0.8258], ["O", 0.5103, 0.4676, 0.9586], ["Al", 0.6866, 0.6249, 0.7802], ["Al", 0.1587, 0.9955, 0.6825], ["Zr", 0.2245, 0.6404, 0.9211], ["O", 0.51, 0.5348, 0.6653], ["O", 0.3147, 0.1354, 0.6626], ["O", 0.5455, 0.6563, 0.7694], ["Zr", 0.3417, 0.2012, 0.7546], ["O", 0.0167, 0.9032, 0.8111], ["O", 0.2025, 0.7598, 0.8874], ["O", 0.8532, 0.0004, 0.7029], ["Al", 0.8191, 0.8414, 0.6788], ["O", 0.8901, 0.9808, 0.7699], ["O", 0.8534, 0.7161, 0.7606], ["O", 0.3069, 0.5177, 0.9094], ["O", 0.7484, 0.033, 0.8995], ["N", 0.9645, 0.8281, 0.9154], ["O", 0.1534, 0.3082, 0.6621], ["Al", 0.6813, 0.5408, 0.6797], ["O", 0.8129, 0.6891, 0.6584], ["O", 0.0208, 0.5188, 0.6651], ["O", 0.8478, 0.158, 0.6607], ["O", 0.8182, 0.635, 0.9622], ["O", 0.0214, 0.8401, 0.711], ["O", 0.5383, 0.8257, 0.7117], ["Al", 0.6718, 0.4885, 0.9458], ["Al", 0.3541, 0.3117, 0.9491], ["Al", 0.3508, 0.1741, 0.8927], ["O", 0.997, 0.5881, 0.9237], ["Al", 0.8118, 0.6901, 0.8937], ["O", 0.6501, 0.9261, 0.8134], ["Al", 0.9415, 0.4076, 0.9365], ["Al", 0.4888, 0.6869, 0.6818], ["Zr", 0.6295, 0.9323, 0.86], ["Al", 0.3008, 0.8535, 0.8532], ["Al", 0.0082, 0.8832, 0.7726]]}, "structure_after_r2scan": {"lattice_angstrom": [[9.567, 5.524, 0.0], [-9.567, 5.524, 0.0], [0.0, 0.0, 45.131]], "sites_fractional": [["Ga", 0.9984, 0.4988, 0.623], ["Ga", 0.1662, 0.835, 0.6209], ["Ga", 0.9972, 0.9956, 0.6185], ["Ga", 0.1643, 0.3307, 0.6215], ["Ga", 0.3324, 0.6677, 0.6205], ["Ga", 0.3285, 0.1624, 0.6221], ["Ga", 0.4981, 0.5024, 0.6225], ["Ga", 0.6634, 0.8313, 0.6191], ["Ga", 0.4976, 0.0013, 0.6227], ["Ga", 0.6603, 0.3359, 0.6232], ["Ga", 0.8328, 0.669, 0.6188], ["Ga", 0.8324, 0.1662, 0.62], ["N", 0.1642, 0.6656, 0.6081], ["N", 0.3334, 0.9995, 0.6072], ["N", 0.1642, 0.1645, 0.6071], ["N", 0.3309, 0.4992, 0.6084], ["N", 0.4982, 0.8356, 0.6076], ["N", 0.4937, 0.3334, 0.6085], ["N", 0.6618, 0.6647, 0.6061], ["N", 0.8304, 0.9979, 0.6065], ["N", 0.6651, 0.1703, 0.6089], ["N", 0.8313, 0.4982, 0.6087], ["N", 0.0007, 0.8321, 0.6059], ["N", 0.9995, 0.3344, 0.6078], ["Ga", 0.1659, 0.6664, 0.5642], ["Ga", 0.3337, 0.0001, 0.564], ["Ga", 0.1672, 0.1669, 0.5638], ["Ga", 0.3334, 0.4997, 0.5642], ["Ga", 0.4996, 0.8343, 0.5638], ["Ga", 0.499, 0.3334, 0.5645], ["Ga", 0.6654, 0.6659, 0.5632], ["Ga", 0.833, 0.9998, 0.5632], ["Ga", 0.666, 0.1674, 0.5646], ["Ga", 0.8331, 0.4989, 0.5644], ["Ga", 0.0006, 0.8331, 0.563], ["Ga", 0.0004, 0.3341, 0.5641], ["N", 0.0, 0.5, 0.55], ["N", 0.1667, 0.8333, 0.55], ["N", 0.0, 0.0, 0.55], ["N", 0.1667, 0.3333, 0.55], ["N", 0.3333, 0.6667, 0.55], ["N", 0.3333, 0.1667, 0.55], ["N", 0.5, 0.5, 0.55], ["N", 0.6667, 0.8333, 0.55], ["N", 0.5, 0.0, 0.55], ["N", 0.6667, 0.3333, 0.55], ["N", 0.8333, 0.6667, 0.55], ["N", 0.8333, 0.1667, 0.55], ["Ga", 0.0, 0.5, 0.5066], ["Ga", 0.1667, 0.8333, 0.5066], ["Ga", 0.0, 0.0, 0.5066], ["Ga", 0.1667, 0.3333, 0.5066], ["Ga", 0.3333, 0.6667, 0.5066], ["Ga", 0.3333, 0.1667, 0.5066], ["Ga", 0.5, 0.5, 0.5066], ["Ga", 0.6667, 0.8333, 0.5066], ["Ga", 0.5, 0.0, 0.5066], ["Ga", 0.6667, 0.3333, 0.5066], ["Ga", 0.8333, 0.6667, 0.5066], ["Ga", 0.8333, 0.1667, 0.5066], ["N", 0.1667, 0.6667, 0.4924], ["N", 0.3333, 1.0, 0.4924], ["N", 0.1667, 0.1667, 0.4924], ["N", 0.3333, 0.5, 0.4924], ["N", 0.5, 0.8333, 0.4924], ["N", 0.5, 0.3333, 0.4924], ["N", 0.6667, 0.6667, 0.4924], ["N", 0.8333, 1.0, 0.4924], ["N", 0.6667, 0.1667, 0.4924], ["N", 0.8333, 0.5, 0.4924], ["N", 0.0, 0.8333, 0.4924], ["N", 1.0, 0.3333, 0.4924], ["Ga", 0.1667, 0.6667, 0.449], ["Ga", 0.3333, 1.0, 0.449], ["Ga", 0.1667, 0.1667, 0.449], ["Ga", 0.3333, 0.5, 0.449], ["Ga", 0.5, 0.8333, 0.449], ["Ga", 0.5, 0.3333, 0.449], ["Ga", 0.6667, 0.6667, 0.449], ["Ga", 0.8333, 1.0, 0.449], ["Ga", 0.6667, 0.1667, 0.449], ["Ga", 0.8333, 0.5, 0.449], ["Ga", 0.0, 0.8333, 0.449], ["Ga", 1.0, 0.3333, 0.449], ["N", 0.0, 0.5, 0.4349], ["N", 0.1667, 0.8333, 0.4349], ["N", 0.0, 0.0, 0.4349], ["N", 0.1667, 0.3333, 0.4349], ["N", 0.3333, 0.6667, 0.4349], ["N", 0.3333, 0.1667, 0.4349], ["N", 0.5, 0.5, 0.4349], ["N", 0.6667, 0.8333, 0.4349], ["N", 0.5, 0.0, 0.4349], ["N", 0.6667, 0.3333, 0.4349], ["N", 0.8333, 0.6667, 0.4349], ["N", 0.8333, 0.1667, 0.4349], ["Ga", 0.0, 0.5, 0.3915], ["Ga", 0.1667, 0.8333, 0.3915], ["Ga", 0.0, 0.0, 0.3915], ["Ga", 0.1667, 0.3333, 0.3915], ["Ga", 0.3333, 0.6667, 0.3915], ["Ga", 0.3333, 0.1667, 0.3915], ["Ga", 0.5, 0.5, 0.3915], ["Ga", 0.6667, 0.8333, 0.3915], ["Ga", 0.5, 0.0, 0.3915], ["Ga", 0.6667, 0.3333, 0.3915], ["Ga", 0.8333, 0.6667, 0.3915], ["Ga", 0.8333, 0.1667, 0.3915], ["N", 0.1667, 0.6667, 0.3773], ["N", 0.3333, 1.0, 0.3773], ["N", 0.1667, 0.1667, 0.3773], ["N", 0.3333, 0.5, 0.3773], ["N", 0.5, 0.8333, 0.3773], ["N", 0.5, 0.3333, 0.3773], ["N", 0.6667, 0.6667, 0.3773], ["N", 0.8333, 1.0, 0.3773], ["N", 0.6667, 0.1667, 0.3773], ["N", 0.8333, 0.5, 0.3773], ["N", 0.0, 0.8333, 0.3773], ["N", 1.0, 0.3333, 0.3773], ["H", 0.3333, 1.0, 0.3547], ["H", 0.1667, 0.1667, 0.3547], ["H", 0.3333, 0.5, 0.3547], ["H", 0.5, 0.8333, 0.3547], ["H", 0.6667, 0.6667, 0.3547], ["H", 0.6667, 0.1667, 0.3547], ["H", 0.8333, 0.5, 0.3547], ["H", 0.0, 0.8333, 0.3547], ["H", 1.0, 0.3333, 0.3547], ["Ga", 0.0141, 0.5011, 0.001], ["Ga", 0.1658, 0.8323, 0.002], ["Ga", 0.0007, 0.0034, 0.0003], ["Ga", 0.1684, 0.3347, 0.9987], ["Ga", 0.3355, 0.6732, 0.9994], ["Ga", 0.3306, 0.1599, 0.0034], ["Ga", 0.5014, 0.501, 0.0013], ["Ga", 0.6728, 0.8396, 0.9986], ["Ga", 0.5063, 0.0037, 0.9989], ["Ga", 0.6691, 0.3333, 0.0026], ["Ga", 0.8341, 0.6643, 0.0037], ["Ga", 0.8378, 0.1771, 0.9987], ["N", 0.1717, 0.6713, 0.0152], ["N", 0.3371, 0.9963, 0.0139], ["N", 0.167, 0.1679, 0.0147], ["N", 0.3352, 0.5042, 0.0124], ["N", 0.506, 0.8376, 0.013], ["N", 0.4994, 0.3324, 0.0145], ["N", 0.6672, 0.6694, 0.0133], ["N", 0.8354, 0.0068, 0.0126], ["N", 0.6681, 0.1671, 0.0143], ["N", 0.8408, 0.4985, 0.0143], ["N", 0.9992, 0.835, 0.0148], ["N", 0.0052, 0.3319, 0.0148], ["Ga", 0.1674, 0.6671, 0.0583], ["Ga", 0.3344, 0.9991, 0.0581], ["Ga", 0.1659, 0.1672, 0.058], ["Ga", 0.3327, 0.5004, 0.0572], ["Ga", 0.5009, 0.834, 0.0572], ["Ga", 0.5, 0.3334, 0.0584], ["Ga", 0.6662, 0.6676, 0.0579], ["Ga", 0.8335, 0.0013, 0.0571], ["Ga", 0.6669, 0.1659, 0.0579], ["Ga", 0.8349, 0.4994, 0.0582], ["Ga", 0.0002, 0.8344, 0.0583], ["Ga", 0.0006, 0.3324, 0.0579], ["N", 0.0, 0.5, 0.0717], ["N", 0.1667, 0.8333, 0.0717], ["N", 0.0, 0.0, 0.0717], ["N", 0.1667, 0.3333, 0.0717], ["N", 0.3333, 0.6667, 0.0717], ["N", 0.3333, 0.1667, 0.0717], ["N", 0.5, 0.5, 0.0717], ["N", 0.6667, 0.8333, 0.0717], ["N", 0.5, 0.0, 0.0717], ["N", 0.6667, 0.3333, 0.0717], ["N", 0.8333, 0.6667, 0.0717], ["N", 0.8333, 0.1667, 0.0717], ["Ga", 0.0, 0.5, 0.1151], ["Ga", 0.1667, 0.8333, 0.1151], ["Ga", 0.0, 0.0, 0.1151], ["Ga", 0.1667, 0.3333, 0.1151], ["Ga", 0.3333, 0.6667, 0.1151], ["Ga", 0.3333, 0.1667, 0.1151], ["Ga", 0.5, 0.5, 0.1151], ["Ga", 0.6667, 0.8333, 0.1151], ["Ga", 0.5, 0.0, 0.1151], ["Ga", 0.6667, 0.3333, 0.1151], ["Ga", 0.8333, 0.6667, 0.1151], ["Ga", 0.8333, 0.1667, 0.1151], ["N", 0.1667, 0.6667, 0.1293], ["N", 0.3333, 1.0, 0.1293], ["N", 0.1667, 0.1667, 0.1293], ["N", 0.3333, 0.5, 0.1293], ["N", 0.5, 0.8333, 0.1293], ["N", 0.5, 0.3333, 0.1293], ["N", 0.6667, 0.6667, 0.1293], ["N", 0.8333, 1.0, 0.1293], ["N", 0.6667, 0.1667, 0.1293], ["N", 0.8333, 0.5, 0.1293], ["N", 0.0, 0.8333, 0.1293], ["N", 1.0, 0.3333, 0.1293], ["Ga", 0.1667, 0.6667, 0.1726], ["Ga", 0.3333, 1.0, 0.1726], ["Ga", 0.1667, 0.1667, 0.1726], ["Ga", 0.3333, 0.5, 0.1726], ["Ga", 0.5, 0.8333, 0.1726], ["Ga", 0.5, 0.3333, 0.1726], ["Ga", 0.6667, 0.6667, 0.1726], ["Ga", 0.8333, 1.0, 0.1726], ["Ga", 0.6667, 0.1667, 0.1726], ["Ga", 0.8333, 0.5, 0.1726], ["Ga", 0.0, 0.8333, 0.1726], ["Ga", 1.0, 0.3333, 0.1726], ["N", 0.0, 0.5, 0.1868], ["N", 0.1667, 0.8333, 0.1868], ["N", 0.0, 0.0, 0.1868], ["N", 0.1667, 0.3333, 0.1868], ["N", 0.3333, 0.6667, 0.1868], ["N", 0.3333, 0.1667, 0.1868], ["N", 0.5, 0.5, 0.1868], ["N", 0.6667, 0.8333, 0.1868], ["N", 0.5, 0.0, 0.1868], ["N", 0.6667, 0.3333, 0.1868], ["N", 0.8333, 0.6667, 0.1868], ["N", 0.8333, 0.1667, 0.1868], ["Ga", 0.0, 0.5, 0.2302], ["Ga", 0.1667, 0.8333, 0.2302], ["Ga", 0.0, 0.0, 0.2302], ["Ga", 0.1667, 0.3333, 0.2302], ["Ga", 0.3333, 0.6667, 0.2302], ["Ga", 0.3333, 0.1667, 0.2302], ["Ga", 0.5, 0.5, 0.2302], ["Ga", 0.6667, 0.8333, 0.2302], ["Ga", 0.5, 0.0, 0.2302], ["Ga", 0.6667, 0.3333, 0.2302], ["Ga", 0.8333, 0.6667, 0.2302], ["Ga", 0.8333, 0.1667, 0.2302], ["N", 0.1667, 0.6667, 0.2444], ["N", 0.3333, 1.0, 0.2444], ["N", 0.1667, 0.1667, 0.2444], ["N", 0.3333, 0.5, 0.2444], ["N", 0.5, 0.8333, 0.2444], ["N", 0.5, 0.3333, 0.2444], ["N", 0.6667, 0.6667, 0.2444], ["N", 0.8333, 1.0, 0.2444], ["N", 0.6667, 0.1667, 0.2444], ["N", 0.8333, 0.5, 0.2444], ["N", 0.0, 0.8333, 0.2444], ["N", 1.0, 0.3333, 0.2444], ["H", 0.3333, 1.0, 0.267], ["H", 0.1667, 0.1667, 0.267], ["H", 0.3333, 0.5, 0.267], ["H", 0.5, 0.8333, 0.267], ["H", 0.6667, 0.6667, 0.267], ["H", 0.6667, 0.1667, 0.267], ["H", 0.8333, 0.5, 0.267], ["H", 0.0, 0.8333, 0.267], ["H", 1.0, 0.3333, 0.267], ["Zr", 0.4287, 0.6738, 0.8084], ["N", 0.6877, 0.1878, 0.7044], ["O", 0.8413, 0.9199, 0.8486], ["N", 0.2586, 0.7242, 0.8223], ["O", 0.1344, 0.8311, 0.9604], ["N", 0.6928, 0.7511, 0.8985], ["Zr", 0.8718, 0.365, 0.7002], ["Al", 0.1743, 0.837, 0.7268], ["O", 0.2064, 0.3246, 0.9582], ["Al", 0.1907, 0.059, 0.8295], ["Al", 0.176, 0.6785, 0.676], ["O", 0.5291, 0.2, 0.7461], ["O", 0.4773, 0.9608, 0.8585], ["Zr", 0.8584, 0.0262, 0.8116], ["O", 0.5174, 0.2171, 0.907], ["N", 0.3382, 0.2875, 0.7957], ["O", 0.1902, 0.9229, 0.8516], ["Al", 0.6833, 0.3218, 0.7644], ["Al", 0.8692, 0.7836, 0.8346], ["O", 0.5457, 0.0212, 0.955], ["Al", 0.1521, 0.9891, 0.9435], ["O", 0.5154, 0.0183, 0.6642], ["Al", 0.9769, 0.707, 0.9423], ["Al", 0.9448, 0.3693, 0.7756], ["Al", 0.0957, 0.8401, 0.8851], ["Zr", 0.4913, 0.3373, 0.829], ["O", 0.2186, 0.0033, 0.9072], ["Zr", 0.0156, 0.1275, 0.7409], ["O", 0.8532, 0.3825, 0.7454], ["O", 0.7944, 0.1428, 0.8449], ["O", 0.3345, 0.6772, 0.6626], ["Al", 0.8586, 0.6823, 0.7223], ["N", 0.3391, 0.1515, 0.8009], ["O", 0.3053, 0.1374, 0.9616], ["O", 0.8357, 0.2321, 0.959], ["Al", 0.4554, 0.6908, 0.7412], ["O", 0.3843, 0.561, 0.7126], ["Al", 0.1685, 0.3201, 0.9185], ["O", 0.6558, 0.8259, 0.6617], ["O", 0.719, 0.6687, 0.8162], ["O", 0.2939, 0.0068, 0.7126], ["O", 0.4861, 0.7082, 0.8521], ["O", 0.9861, 0.9754, 0.6603], ["O", 0.5092, 0.4673, 0.861], ["O", 0.1307, 0.0396, 0.7567], ["O", 0.436, 0.3125, 0.7101], ["O", 0.3348, 0.1905, 0.8557], ["Zr", 0.6695, 0.0094, 0.6896], ["Al", 0.2001, 0.712, 0.7832], ["Al", 0.6675, 0.1917, 0.94], ["O", 0.9753, 0.4052, 0.8451], ["Zr", 0.9015, 0.2207, 0.8854], ["O", 0.012, 0.2536, 0.7807], ["Zr", 0.8442, 0.9324, 0.9232], ["O", 0.1376, 0.8119, 0.7653], ["Al", 0.9939, 0.1468, 0.6791], ["O", 0.8021, 0.5175, 0.7059], ["O", 0.7085, 0.5039, 0.9071], ["O", 0.0598, 0.5343, 0.7891], ["O", 0.3557, 0.7254, 0.9591], ["O", 0.0601, 0.3938, 0.91], ["O", 0.7772, 0.2883, 0.7947], ["O", 0.3516, 0.7188, 0.7672], ["O", 0.1644, 0.8299, 0.6624], ["Al", 0.7987, 0.3006, 0.833], ["O", 0.0871, 0.149, 0.8257], ["O", 0.6782, 0.8632, 0.956], ["Al", 0.6707, 0.3402, 0.8893], ["O", 0.3094, 0.2833, 0.9116], ["O", 0.1251, 0.1261, 0.7015], ["O", 0.6348, 0.4343, 0.7819], ["O", 0.672, 0.3311, 0.8497], ["Al", 0.1793, 0.3028, 0.8039], ["O", 0.1791, 0.6934, 0.7139], ["Zr", 0.494, 0.1723, 0.694], ["O", 0.0042, 0.9973, 0.9586], ["Zr", 0.4929, 0.6052, 0.8876], ["O", 0.9217, 0.7124, 0.8629], ["N", 0.2624, 0.4809, 0.8166], ["O", 0.6335, 0.3591, 0.6643], ["Zr", 0.2878, 0.3548, 0.6998], ["N", 0.788, 0.2929, 0.9081], ["O", 0.9931, 0.2702, 0.711], ["Al", 0.5191, 0.8539, 0.942], ["O", 0.6614, 0.3314, 0.9603], ["O", 0.0804, 0.497, 0.9632], ["O", 0.4555, 0.7787, 0.9074], ["O", 0.0168, 0.1482, 0.907], ["O", 0.2277, 0.3015, 0.7426], ["O", 0.718, 0.6926, 0.7058], ["Al", 0.1307, 0.5306, 0.8261], ["O", 0.509, 0.463, 0.958], ["Al", 0.6833, 0.6148, 0.7801], ["Al", 0.1579, 0.9894, 0.6828], ["Zr", 0.2224, 0.6318, 0.9219], ["O", 0.5089, 0.533, 0.6653], ["O", 0.3128, 0.1286, 0.6627], ["O", 0.5426, 0.6477, 0.7698], ["Zr", 0.3399, 0.1939, 0.7554], ["O", 0.0119, 0.8938, 0.8111], ["O", 0.2014, 0.7512, 0.8877], ["O", 0.8515, 0.9935, 0.7034], ["Al", 0.8169, 0.8354, 0.6793], ["O", 0.8864, 0.9713, 0.7701], ["O", 0.8504, 0.7076, 0.7606], ["O", 0.3052, 0.5101, 0.9104], ["O", 0.7479, 0.0237, 0.8995], ["N", 0.9613, 0.8184, 0.9148], ["O", 0.1523, 0.301, 0.6623], ["Al", 0.6787, 0.5355, 0.6798], ["O", 0.8103, 0.6842, 0.6585], ["O", 0.0206, 0.5141, 0.665], ["O", 0.8479, 0.1506, 0.6608], ["O", 0.8161, 0.6302, 0.962], ["O", 0.0192, 0.8326, 0.7113], ["O", 0.5375, 0.8196, 0.7121], ["Al", 0.6707, 0.4834, 0.9456], ["Al", 0.3528, 0.3063, 0.949], ["Al", 0.3496, 0.1651, 0.8934], ["O", 0.9944, 0.5801, 0.924], ["Al", 0.8096, 0.681, 0.8933], ["O", 0.6462, 0.909, 0.8141], ["Al", 0.9408, 0.4008, 0.9364], ["Al", 0.4857, 0.6816, 0.6821], ["Zr", 0.6253, 0.9162, 0.8612], ["Al", 0.2993, 0.844, 0.8536], ["Al", 0.0045, 0.8742, 0.7726]]}, "definitions": "The barrier for holes is the channel's valence edge less the insulator's, and that for electrons is the insulator's conduction edge less the channel's. By our own rule, the glass's valence edge passes over one filled level for every 20 anions, which in oxides usually puts it 0.2 to 0.7 eV under the highest, and with nitrogen can put it further. Its conduction edge passes over up to as many empty levels that are spread over fewer than ten atoms.", "run_times": ["r²SCAN and HSE06 on the channel's crystal (4 atoms): 11 s on 16 vCPUs (Intel Xeon).", "melt, quench and vibrations of the glass with PET-MAD, 6 runs (113 atoms): 2,261 to 6,283 s each on 4 vCPUs (AMD EPYC).", "r²SCAN relaxation of the glass in the DFT code, 6 runs (113 atoms): 131 to 214 s each on 16 vCPUs (AMD EPYC, Intel Xeon).", "levels of the glass in the DFT code, once with HSE06 and twice with dielectric-dependent PBE0, 6 runs (113 atoms): 205 to 274 s each on 16 vCPUs (Intel Xeon).", "melt and quench of the insulator on the channel with PET-MAD, 10 runs (295 atoms): 807 to 1,757 s each on 16 vCPUs (AMD EPYC, Intel Xeon).", "r²SCAN relaxation of the stack in the DFT code, 10 runs (385 atoms): 275 to 1,203 s each on 16 vCPUs (AMD EPYC, Intel Xeon)."]}